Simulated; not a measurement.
{"film": "amorphous Ta₂O₅", "guest": "Sr", "method": "Plane-wave PAW DFT in our DFT code, at Γ, in fixed periodic cells with one added atom of the guest. Many starts were proposed by a learned potential, and r²SCAN found every structure here, with a cutoff of 330 eV, coarse grids and a held total spin. Energies are single points at those structures, with a free spin and the program's search for lower electronic states, in r²SCAN, r²SCAN+rVV10 and PBEsol at 570 eV, and in HSE06 and DD-PBE0 at 510 eV. (The cutoffs are smooth, and the program's warnings quote their upper ends, 10% higher.) Another method may prefer another site, spin or path than r²SCAN's. DD-PBE0 is PBE0 with 1/ε∞ of exact exchange, here 0.23. A full shell with a wide gap was tested for a magnetic state only in r²SCAN. There is no spin–orbit coupling, and no thermal or zero-point term. A cell's highest filled and lowest empty Kohn–Sham levels are given where they lie at the guest, shifted for its images, which can put them outside the gap.", "cells": "The film is modelled by 6 periodic cells, with no surface, which were chosen from 8 for a low energy and a wide gap. First the learned potential PET-MAD-S 1.6 quenched them from the melt at a median rate of about 70 K/ps, with springs to keep hot anions from pairing. r²SCAN, in an earlier build of our DFT code, then aged each by keeping whichever of over 100 local disturbances lowered it, and r²SCAN+rVV10 relaxed it to zero stress. This record uses 3 of them.", "check_against_measurements": "We found no measured energy of solution or charge level to check these against. Ten ions' bonds in silica, two silicate glasses and As₂Se₃ were a mean of 3.7% from those in X-ray absorption, and mostly too long, which missed our mark of 3%. The measured ions have compensating charges nearby, which these lack, and six are in a glass of another composition.", "known_errors": "Cells scatter by a median 0.14 eV, and in 10 trials another seed's first search moved the stablest energy by a mean of 0.15 eV (each about 6% of a typical one), and at worst by 0.65 eV. In cells four times as large, 9 energies at charge +1 moved by a mean of 0.02 eV (about 1%), 16 at +2 by 0.10 eV (2%), and 10 at higher charges by 0.25 eV (5%), and at worst by 0.53 eV. About a tenth of charged sites have a potential that is centred away from the guest, and can be further off. VASP's r²SCAN, at the same structures, differed from 21 energies of solution by a mean of 0.04 eV (1.5%). A search twice as hard found a site over 0.1 eV lower for 16 of 81 charges, and ended that much higher for 3. Real films have rarer and deeper sites, and other defects, than a few small cells do, and their density may differ.", "film_alone": {"atoms_in_a_cell": {"O": 75, "Ta": 30}, "density_g_per_cm3": 7.82, "r²SCAN_permittivity_at_Γ_as_a_median_of_three_cells": {"static": 22.33, "optical": 4.35}, "gap_at_Γ_eV": {"r²SCAN": 3.74, "r²SCAN+rVV10": 3.73, "PBEsol": 3.27, "HSE06": 4.81, "DD-PBE0": 5.39}}, "definitions": "An energy of solution is that of moving one atom from its own crystal (fcc Sr, relaxed in each semilocal method on a dense mesh), or from the vacuum, to the lowest site found in a cell. Any electrons go to or from the middle of that method's gap. A real contact sets another Fermi level, and each eV higher adds the charge × 1 eV, so a negative energy needn't mean that the metal dissolves. A charge is the whole cell's, and needn't be the guest's oxidation state. Its images are corrected by Kumagai and Oba's scheme. Charges from 0 to +2 were tried. A learned potential relaxed over 100 starts in a cell, in its voids and its bonds, and at each charge r²SCAN relaxed the lowest few and some others. In cell 1 r²SCAN also started from low sites found there for Ba, Sn and Ag. In cell 2 r²SCAN also started from low sites found there for In, Sn and Ag. In cell 3 r²SCAN also started from low sites found there for Ca, In and Ag. The guest replaces no atom, so a slow reaction with the film could end lower. A charge has values only if r²SCAN leaves no loose electron, hole or spin in the film in at least half of the cells, though the film's own bonds may take up or give a pair of electrons. A level under 0 or over the gap lies in a band. Two of the film's atoms count as bonded up to 0.33 Å over their covalent radii's sum, unless both are Si, Ge, B or P and they share two or more N, O or C neighbours. A bond is listed as broken or made only if their distance also changes by over 0.5 Å, and a metal's contacts with metals, Si or Ge aren't listed.", "stablest_charge_at_mid-gap": {"r²SCAN": "+2", "r²SCAN+rVV10": "+2", "PBEsol": "+2", "HSE06": "+2", "DD-PBE0": "+2"}, "its_mean_energy_of_solution_eV": {"from_its_crystal": {"r²SCAN": -6.09, "r²SCAN+rVV10": -6.37, "PBEsol": -5.69}, "from_the_free_atom": {"r²SCAN": -7.92, "r²SCAN+rVV10": -8.35, "PBEsol": -7.5, "HSE06": -7.71, "DD-PBE0": -7.69}}, "methods_agree_on": {"the_sign_from_its_crystal": true, "the_sign_from_the_free_atom": true}, "by_charge": {"+2": {"mean_from_its_crystal_eV": {"r²SCAN": -6.09, "r²SCAN+rVV10": -6.37, "PBEsol": -5.69}, "mean_from_the_free_atom_eV": {"r²SCAN": -7.92, "r²SCAN+rVV10": -8.35, "PBEsol": -7.5, "HSE06": -7.71, "DD-PBE0": -7.69}, "r²SCAN_lowest_sites": {"cell 1": {"from_its_crystal_eV": -6.29, "charge_correction_in_that_eV": 0.47, "film's_bonds_changed": "none", "neighbours_Å": "O 2.45, O 2.55, O 2.60, O 2.62, O 2.65, O 2.69, O 2.71", "guest's_Bader_charge_e": 1.69, "cell's_moment_μB": 0, "atoms_within_3.6_Å_of_the_guest_xyz": "O 0.69 2.20 0.84; O 2.32 -0.94 0.48; O 1.03 -1.91 -1.42; O 1.79 0.69 -1.78; O -1.52 -2.14 -0.38; O -2.47 0.21 -1.05; O -0.98 2.24 -1.17; O -0.14 0.78 3.22; O -1.85 2.23 1.74; Ta 2.79 -1.12 -1.68; O -0.38 0.58 -3.44; Ta -1.11 3.33 0.46; Ta -3.36 -1.21 -0.21"}, "cell 2": {"from_its_crystal_eV": -6.39, "charge_correction_in_that_eV": 0.49, "film's_bonds_changed": "none", "neighbours_Å": "O 2.46, O 2.46, O 2.53, O 2.58, O 2.70, O 2.71, O 2.75, O 3.02", "guest's_Bader_charge_e": 1.69, "cell's_moment_μB": 0, "atoms_within_3.6_Å_of_the_guest_xyz": "O -2.07 0.96 -0.90; O -0.02 -2.33 0.80; O 0.07 2.45 -0.63; O 2.35 1.05 0.20; O -2.21 -0.91 1.24; O 0.94 -1.00 -2.33; O 0.89 0.39 2.58; O -1.55 1.66 1.99; O 2.92 -1.15 -0.70; Ta 1.87 2.92 -0.09; O 1.14 2.80 1.86; Ta -2.10 -2.79 0.82"}, "cell 3": {"from_its_crystal_eV": -5.6, "charge_correction_in_that_eV": 0.42, "film's_bonds_changed": {"broken": {"Ta–O": 1}}, "neighbours_Å": "O 2.44, O 2.56, O 2.63, O 2.65, O 2.73, O 2.88, O 2.96, O 3.08, O 3.12", "guest's_Bader_charge_e": 1.69, "cell's_moment_μB": 0, "atoms_within_3.6_Å_of_the_guest_xyz": "O 0.40 1.03 2.17; O -0.61 -1.54 -1.95; O 2.07 -1.39 -0.84; O -0.76 -2.49 0.44; O 1.23 1.57 -1.86; O -1.41 1.73 -1.82; O -1.61 2.39 0.70; O 0.75 -1.89 2.32; O -2.97 -0.88 -0.42; O 2.77 -0.06 1.69; Ta -2.12 -2.47 -1.06; Ta -0.12 1.34 -3.21; Ta -0.61 2.62 2.22; Ta 1.14 -2.23 -2.44; Ta 1.42 -0.47 3.21"}}}}, "charges_with_no_value": {"0": "In r²SCAN an electron lies in the film, away from the guest, in most or all of the cells.", "+1": "In r²SCAN an electron lies in the film, away from the guest, in most or all of the cells."}, "run_times": ["the guest's starting places, by geometry alone, 3 runs: 10 to 26 s each on 4 vCPUs (Intel Xeon).", "relaxations with a learned potential, and not DFT, 18 runs (106 atoms): 7 to 22 s each on one shared H100.", "relaxations at each charge, in r²SCAN at the searches' cutoff, in our DFT code, 3 runs (106 atoms): 384 to 717 s each on 8 vCPUs (AMD EPYC).", "relaxations at each charge, in r²SCAN at the searches' cutoff, in our DFT code, 3 runs (106 atoms): 179 to 341 s each on 4 vCPUs (AMD EPYC 9755).", "relaxations of the film with the guest taken out, in r²SCAN at the searches' cutoff, in our DFT code, 4 runs (105 atoms): 64 to 353 s each on 4 vCPUs (AMD EPYC 9755, Intel Xeon).", "single points in r²SCAN, with the search for lower states, in our DFT code (105 atoms): 123 s on 8 vCPUs (AMD EPYC 9755).", "single points in r²SCAN, then r²SCAN+rVV10, then PBEsol, with the search for lower states, in our DFT code, 6 runs (105 to 106 atoms): 105 to 242 s each on 8 vCPUs (AMD EPYC, AMD EPYC 9755, Intel Xeon).", "single points in HSE06, then DD-PBE0, with the search for lower states, in our DFT code, 3 runs (105 atoms): 15 to 18 s each on one H200.", "single points in HSE06, then DD-PBE0, with the search for lower states, in our DFT code, 3 runs (106 atoms): 16 to 19 s each on one H100.", "the free atom in r²SCAN, in our DFT code (1 atoms): 42 s on 8 vCPUs (AMD EPYC).", "the free atom in r²SCAN+rVV10, in our DFT code (1 atoms): 44 s on 8 vCPUs (AMD EPYC).", "the free atom in PBEsol, in our DFT code (1 atoms): 8 s on 8 vCPUs (AMD EPYC).", "the free atom in HSE06, in our DFT code (1 atoms): 36 s on 8 vCPUs (AMD EPYC).", "the free atom in DD-PBE0, in our DFT code (1 atoms): 29 s on 8 vCPUs (AMD EPYC).", "the guest's own crystal, relaxed in r²SCAN, in our DFT code (1 atoms): 41 s on 8 vCPUs (AMD EPYC).", "the guest's own crystal, relaxed in r²SCAN+rVV10, in our DFT code (1 atoms): 44 s on 8 vCPUs (AMD EPYC).", "the guest's own crystal, relaxed in PBEsol, in our DFT code (1 atoms): 12 s on 8 vCPUs (AMD EPYC)."]}